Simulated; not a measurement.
{"formula": "AgCr2S4", "space_group": "C2/m", "property": "plasma frequency and Fermi velocity", "method": {"name": "r²SCAN", "program": "The DFT code and BoltzTraP2 26.3.1", "known_error": "In our tests on 28 metals, its plasma frequencies missed the measured ones by 13% in the median and were mostly too high, most of all in the magnets Fe and FeSn, at 1.7 and 2.6 times the measured."}, "notes": ["BoltzTraP2 interpolated the bands from 1334 irreducible k-points. The sums over the Fermi surface are at 300 K, without spin–orbit coupling. The plasma frequency is Drude's, unscreened. All electrons are taken to have one mean free path λ, which isn't calculated. Correlations that make electrons heavier are left out.", "These are the figures of the magnetic order that is given, and can change much with that order.", "The remaining notes are on the crystal's structure and ground state.", "Without a U, r²SCAN can turn an insulating sulfide or selenide with moments into a metal, as r²SCAN did GaV₄S₈ in our tests, though most such metals had no gap in HSE06 either.", "r²SCAN can give a metal moments that are too large, or that the real one lacks, and can choose the wrong order."], "caution": "The crystal's structure or ground state is in some doubt; see the notes after the results.", "structure": {"cell": {"a": 13.773, "b": 3.492, "c": 5.97, "beta": 116.23}, "sites": [["Ag", "2a", 0, 0, 0], ["Cr", "4i", 0.2584, 0, 0.2721], ["S", "4i", 0.1376, 0, 0.4668], ["S", "4i", 0.3503, 0, 0.014]], "relaxed_in": "r²SCAN", "starting_structure": "a calculated one from the Alexandria database"}, "values": {"plasma_frequency_eV": 1.92, "rms_fermi_velocity_1e5_m_per_s": 2.56, "resistivity_times_mean_free_path_1e-16_ohm_m2": 36.8, "lowest_plasma_frequency_eV": 1.76, "highest_plasma_frequency_eV": 2.02, "resistivity_times_mean_free_path_along_best_axis_1e-16_ohm_m2": 34.1, "resistivity_times_mean_free_path_along_worst_axis_1e-16_ohm_m2": 42.5, "spin_polarisation_of_current_percent": 66}, "ground_state": {"method": "r²SCAN", "program": "dft", "energy_above_hull_meV_per_atom": 47, "magnetic_order": "ferromagnetic"}, "notes_on_the_results": {"notes": ["The plasma frequency is 2.02 eV at 13° from the normal to the ab plane, 1.98 along b and 1.76 at 13° from a, with a root mean square of 1.92.", "The resistivity times λ is 34.1 × 10⁻¹⁶ Ω m² at 8° from c, 35.0 along b and 42.5 at 8° from the normal to the bc plane, with a harmonic mean of 36.8.", "The mean plasma frequency is 1.75 eV for the majority spin and 0.79 eV for the minority spin, which add in squares. In these sums the two spins have 0.34 and 0.06 states per eV and atom, with root-mean-square velocities of 2.52 and 2.76 × 10⁵ m/s. With one relaxation time, the current's spin polarisation is 66%, in favour of the majority spin.", "The remaining notes are on the crystal's structure and ground state.", "Another structure of this formula, one from the Materials Project in space group Fd-3m, lies 42 meV per atom below the crystal."]}, "run_times": {"this_property": ["r²SCAN single point with band energies, 6 runs (7 atoms, 960 k-points, spin-polarised): from 14 s (bands at 320 k-points) to 24 s (bands at 434 k-points) on 16 vCPUs (AMD EPYC), summing to 2.0 min.", "BoltzTraP2, band interpolation and Boltzmann transport, 3 runs (7 atoms, 6 bands): from 4 s (176 irreducible k-points) to 13 s (1,334 irreducible k-points) on 4 vCPUs (AMD EPYC), summing to 22 s.", "Together these used 34 vCPU-minutes."]}}